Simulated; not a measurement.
{"formula": "NiV11O18", "space_group": "P1", "property": "magnetic moments under pressure", "method": {"name": "r²SCAN+U (U = 2.4 eV on Ni and 1 eV on V), from cells of slightly less and more volume with the shape and atoms relaxed, at 0 K", "program": "dft", "known_error": "In our tests of r²SCAN on three strongly magnetic metals, the net moment's fall with pressure was within 12% of the measured one in two of them, but three times too small in YFe₂, and in 29 crystals whose d ln m/d ln V was 1 or more, another meta-GGA found no magnetic order in half, and typically differed by a factor of two in the rest."}, "notes": ["The remaining notes are on the crystal's structure and ground state.", "r²SCAN+U can choose the wrong magnetic order, or give one to a crystal that really has none."], "caution": "Some of these results are doubtful; see the notes after them.", "values": {"log_moment_slope_with_log_volume": null, "hydrostatic_bulk_modulus_GPa": null}, "structure": {"cell": {"a": 5.457, "b": 7.411, "c": 8.701, "alpha": 113.05, "beta": 105.45, "gamma": 96.49}, "sites": [["Ni", "1a", 0.0083, -0.0025, -0.0008], ["V", "1a", 0.2623, 0.3632, 0.3283], ["V", "1a", 0.2654, 0.8672, 0.3309], ["V", "1a", 0.3354, 0.3331, 0.6662], ["V", "1a", 0.3383, 0.8335, 0.6662], ["V", "1a", 0.6031, 0.7034, -0.0008], ["V", "1a", 0.6037, 0.1933, 0.9966], ["V", "1a", 0.6659, 0.6621, 0.3297], ["V", "1a", 0.6652, 0.1638, 0.3324], ["V", "1a", 0.9332, 0.5351, 0.6672], ["V", "1a", 0.9343, 0.031, 0.6673], ["V", "1a", 1.0009, 0.4985, 0.9974], ["O", "1a", 0.0015, 0.3095, 0.1035], ["O", "1a", 0.031, 0.3288, 0.764], ["O", "1a", 0.0265, 0.329, 0.4626], ["O", "1a", 0.2343, 0.0313, 0.5621], ["O", "1a", 0.2425, 0.0379, 0.866], ["O", "1a", 0.268, 0.0646, 0.2384], ["O", "1a", 0.3416, 0.641, 0.7687], ["O", "1a", 0.3617, 0.6622, 0.1246], ["O", "1a", 0.3656, 0.6604, 0.4318], ["O", "1a", 0.5628, 0.3663, 0.535], ["O", "1a", 0.5692, 0.3661, 0.2256], ["O", "1a", 0.596, 0.3961, 0.8957], ["O", "1a", 0.6722, 0.9653, 0.4355], ["O", "1a", 0.687, 0.9952, 0.1043], ["O", "1a", 0.6958, 0.9999, 0.7906], ["O", "1a", 0.8983, 0.6937, 0.8935], ["O", "1a", 0.9023, 0.7024, 0.2049], ["O", "1a", 0.9289, 0.7244, 0.5622]], "relaxed_in": "r²SCAN+U (U = 2.4 eV on Ni and 1 eV on V)", "starting_structure": "a calculated one from the Materials Project"}, "ground_state": {"method": "r²SCAN+U", "program": "dft", "energy_above_hull_meV_per_atom": 15, "magnetic_order": "ferrimagnetic", "kind_of_order_is_decided_in_this_method": false}, "notes_on_the_results": {"notes": ["Under pressure the cell's shape doesn't follow smoothly, so the numbers that follow may be far off, and don't count as results. With 2% less and more volume (steps of 0.02 in ln V), and the shape and atoms relaxed, in the same magnetic order, the pressure changes by +4.60 and −4.36 GPa, which is a bulk modulus of 224 GPa. Each 1% of volume changes a by 0.35%, b by 0.31% and c by 0.36%, and the angles too. The integral of the spin density's size, which is 0.79 μB per atom, changes by −0.22% when squeezed and by +0.65% when stretched, so d ln m/d ln V is 0.22. The net moment doesn't change.", "Its elastic constants didn't settle whether the structure is mechanically stable, and these results are for it with its symmetry kept.", "The remaining notes are on the crystal's structure and ground state.", "The lowest calculated mixture of competing phases rests on the fitted energy of Ni, with which that metal's compounds are usually off by 0.1 eV for each of its atoms, and seldom by over 0.3. Alloys and other metal-rich compounds of Ni are left out in r²SCAN+U, and one of them might lower the mixture.", "The magnetic order is undecided, since the lowest states are too close to rank with confidence.", "The gap depends on the order: in r²SCAN+U and on the same k-points, another state, with opposed spins and no net moment, has a gap of 0.26 eV.", "The crystal comes out as a metal with its U, which suits insulators: a U favours moments, and an order of charges or orbitals that would open a gap can be missed."]}, "run_times": {"this_property": ["r²SCAN+U relaxation in a fixed cell, 11 runs (30 atoms, 324 k-points, spin-polarised): from 51 min (6 steps) to 5.1 h (26 steps) on 16 vCPUs (AMD EPYC), summing to 23 h."]}}